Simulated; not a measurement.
{"formula": "Na2ZnHf2Se6", "space_group": "C2/m", "property": "refractive index and optical absorption", "method": {"name": "r²SCAN+rVV10 by independent particles, moved to HSE06's gap, without excitons, local fields, phonons or spin–orbit coupling", "program": "dft", "known_error": "In our tests on 54 crystals with direct gaps over 1.2 eV, it missed the refractive index measured below the gap by 3% on average, while Abbe numbers were about a quarter too high, and absorption near the edge was often only half the measured."}, "notes": ["The onsets share the error of HSE06's gap. In our tests on 150 semiconductors to which it gave 1 to 4 eV, HSE06 missed the measured gap by 0.3 eV on average, and was up to about 1 eV too narrow in ionic ones.", "Coordinates of k are in the reciprocal axes of the conventional cell.", "The remaining notes are on the crystal's structure and ground state.", "The gap in r²SCAN+rVV10 is typically 20 to 30% too narrow, by our tests.", "With spin–orbit coupling a gap in r²SCAN+rVV10 is usually too narrow, so it needn't be nearer the real one than the gap without."], "values": {"refractive_index_at_long_wavelengths": 2.7, "electronic_permittivity": 7.3, "refractive_index_at_589_nm": 3.13, "refractive_index_at_589_nm_by_polarisation": {"perpendicular to the ab plane": 2.65, "along b": 3.3, "along a": 3.4}, "birefringence_at_long_wavelengths": 0.391, "birefringence_at_589_nm": 0.746, "abbe_number": null, "onset_of_direct_absorption_at_1_per_μm_eV": 2.35, "onset_above_band_gap_eV": 0.57, "onset_of_direct_absorption_at_10_per_μm_eV": 2.61, "direct_absorption_at_589_nm_per_μm": 0, "efficiency_of_an_ideal_solar_cell_0.5_μm_thick_by_direct_absorption_percent": 11.8}, "structure": {"cell": {"a": 6.58, "b": 11.554, "c": 7.278, "beta": 107.59}, "sites": [["Na", "4g", 0, 0.1636, 0], ["Zn", "2c", 0, 0, 0.5], ["Hf", "4h", 0, 0.3315, 0.5], ["Se", "4i", 0.2586, 0, 0.2874], ["Se", "8j", 0.2435, 0.1685, 0.7205]], "relaxed_in": "r²SCAN+rVV10", "starting_structure": "a calculated one from the Alexandria database"}, "ground_state": {"method": "r²SCAN+rVV10", "program": "dft", "energy_above_hull_meV_per_atom": 64, "magnetic_order": "none"}, "notes_on_the_results": {"notes": ["Every transition is moved up by 0.47 eV, which makes the least direct gap 2.20 eV, as in HSE06. The band gap in HSE06 is 1.78 eV, and without phonons nothing is absorbed between the two.", "The transition across r²SCAN+rVV10's least direct gap, at the zone-boundary point k = (0, 1, 0), is forbidden or nearly so: its Kane energy 2|p|²/m is under 0.01 eV. The first transition at that point whose mean Kane energy is 1 eV or more lies 0.65 eV higher.", "The polarisations' onsets lie close together: their spread, from where one reaches 1 per μm to where all do, is 0.08 eV.", "Up to 9 eV, the mean ε₂, smoothed by 0.1 eV, has peaks of 9.5 at 3.2 eV and 8.8 at 6.1 eV.", "The mean index rises by 0.5413 from 656 to 486 nm, for an Abbe number of 3.9, which doesn't count, since the crystal absorbs at or near those wavelengths.", "Sunlight (AM1.5G) offers 20.2 mA/cm² above the band gap of 1.78 eV, of which a film 500 nm thick on a mirror, with no reflection at its front, absorbs 8.8 by direct transitions. With only the radiative loss of a perfect absorber with that gap, a film's efficiency would be 11.8%. With so indirect a gap a real film also absorbs with a phonon's help, as silicon does, and could be far more efficient.", "Spin–orbit coupling, which is left out, narrows the band gap by 0.19 eV, but hardly changes the least direct one."]}, "run_times": {"this_property": ["HSE06 single point with band energies (11 atoms, 4×4×4 k-mesh, bands at 3 k-points): 41 s on 16 vCPUs (Intel Xeon).", "r²SCAN+rVV10 single point with independent-particle optics (11 atoms, 80 k-points, 148 bands, k·p interpolation between the k-points): 75 s on 4 vCPUs (Intel Xeon).", "r²SCAN+rVV10 single point with independent-particle optics (11 atoms, 80 k-points, 1 k-point for the optics, 30 empty bands): 40 s on 4 vCPUs (Intel Xeon).", "Together these used 19 vCPU-minutes."]}}